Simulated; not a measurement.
{"formula": "RbIn2TiI6", "space_group": "P1", "property": "band gap", "method": {"name": "HSE06, without phonons or spin–orbit coupling, but for the values that name the coupling", "program": "dft", "known_error": "In our tests on 44 magnetic insulators of 3d metals, HSE06 missed the measured gap, mostly an edge of absorption, by 0.7 eV on average, and was usually too wide."}, "notes": ["The least direct gap is taken within one spin.", "HSE06 can hold up moments and open a false gap in a compound that is really a metal, as many with one d electron or a mixed valence are.", "That is with the moments along c, and is only an estimate, since a magnet's band edges may be other states in the two methods.", "The remaining notes are on the crystal's structure and ground state.", "r²SCAN+U+rVV10 can choose the wrong magnetic order, or give one to a crystal that really has none.", "A U can give moments to a compound with one d electron that really has none, as it does the metal SrVO₃, and VO₂, whose ions really pair.", "With a U, an order of the d orbitals can distort a crystal far more than it really does."], "caution": "The crystal's structure or ground state is in some doubt; see the notes after the results.", "structure": {"cell": {"a": 7.585, "b": 8.292, "c": 8.491, "alpha": 94.67, "beta": 112.37, "gamma": 116.26}, "sites": [["Rb", "1a", 0, 0, 0], ["In", "1a", 0.3821, 0.5749, 0.1699], ["In", "1a", 0.3825, 0.1393, 0.7086], ["Ti", "1a", 0.0049, 0.5372, 0.507], ["I", "1a", 0.1766, 0.3282, 0.4102], ["I", "1a", 0.1997, 0.803, 0.3386], ["I", "1a", 0.4102, 0.7797, 0.8322], ["I", "1a", 0.6068, 0.2976, 0.1865], ["I", "1a", 0.8263, 0.7576, 0.5609], ["I", "1a", 0.8691, 0.3032, 0.7151]], "relaxed_in": "r²SCAN+U+rVV10 (U = 1.4 eV on Ti)", "starting_structure": "a calculated one from the Alexandria database"}, "values": {"band_gap_eV": 1.7, "gap_type": "between opposite spins", "valence_top_at": "Γ", "conduction_bottom_at": "Γ", "least_direct_gap_eV": 1.72, "least_direct_gap_at": "Γ", "band_gap_with_spin_orbit_eV": 1.59, "sizes_of_the_largest_moments_within_atomic_spheres_μB": {"Ti": 0.94}}, "ground_state": {"method": "r²SCAN+U+rVV10", "program": "dft", "energy_above_hull_meV_per_atom": 87, "band_gap_eV": 1.08, "band_gap_with_spin_orbit_eV": 0.97, "magnetic_order": "ferromagnetic", "kind_of_order_is_decided_in_this_method": false}, "notes_on_the_results": {"notes": ["The valence top is in the minority spin, and the conduction bottom in the other.", "The gap with spin–orbit coupling is HSE06's, less the 0.11 eV that the coupling takes from the gap in r²SCAN+U+rVV10 on this structure.", "The remaining notes are on the crystal's structure and ground state.", "The crystal's relaxation moved far from the starting structure.", "The crystal's relaxation began in space group R3 with 10 atoms in the primitive cell, and didn't keep that symmetry.", "The magnetic order is undecided, since the lowest states are too close to rank with confidence. The spins lie 7.6 Å or more apart and hardly couple, so they would be paramagnetic at all but the lowest temperatures.", "The gap depends on the order: in r²SCAN+U+rVV10 and on the same k-points, another state, with opposed spins and no net moment, has a gap that is 0.09 eV wider."]}, "run_times": {"this_property": ["HSE06 single point with band energies (10 atoms, 3×3×3 k-mesh, bands at 10 k-points, spin-polarised): 2.2 min on 16 vCPUs (Intel Xeon)."]}}